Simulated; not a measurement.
{"formula": "CaCu5Si2", "space_group": "Immm", "property": "optical response and colour of a metal", "method": {"name": "r²SCAN", "program": "dft", "known_error": "In our tests on 21 metals, its reflectance near 633 nm missed the measured one by 4 percentage points in the median, but by 19 to 28 in copper, TiN and AuAl₂, and in an earlier test by 38 in VN."}, "notes": ["The spectrum is that of independent particles, without local fields or spin–orbit coupling. The free electrons' damping isn't calculated, but taken as 0.1 eV. The transitions between bands are smeared by 0.1 eV, and their lifetimes, which would smooth peaks and dips, are left out.", "A reflectance is a flat surface's at normal incidence, and the colour is that of its mirror reflection in daylight. They and ε are means over polarisations. The film is free-standing and has that mean ε, and the sunlight is AM1.5G. The sphere is far smaller than the wavelength, and a value for a range is a mean over photon energy.", "r²SCAN puts the filled d bands of Cu too high, so any transitions from them begin too low, in a true metal by some tenths of an eV.", "The lowest plasmon is taken as the first energy at which ε₁ rises through zero with an ε₂ under 2, or under 5 if that zero is sharp. The strongest peak of energy loss can lie far higher. Over 8 eV ε₁ often grazes zero, so the plasmon can be many eV wide, and another zero could have counted. Its energy hasn't been tested against measurement."], "values": {"unscreened_plasma_energy_of_free_electrons_eV": 5.81, "least_unscreened_plasma_energy_over_polarisations_eV": 5.45, "polarisation_of_plasmon_and_onset": "along a", "lowest_plasmon_eV": 15.48, "interband_onset_eV": null, "reflectance_percent": {"450 nm": 39, "550 nm": 61, "633 nm": 70, "650 nm": 71}, "permittivity_at_633_nm": {"ε1": -10, "ε2": 12}, "interband_ε2": {"0.5 eV": 40, "0.75 eV": 41, "1 eV": 28, "1.25 eV": 18, "1.5 eV": 16, "2 eV": 11, "3 eV": 6.7, "5 eV": 7.0}, "plasmonic_quality_−ε1/ε2_at_633_nm": 0.88, "colour_CIELAB": {"L*": 82, "a*": 1, "b*": 21, "C*": 21}, "sunlight_absorbed_by_an_opaque_piece_percent": 33, "daylight_through_a_10_nm_film_percent": 41, "width_of_hyperbolic_range_eV": 0.0, "absorption_of_a_small_sphere_in_water_um2_per_um3": {"400 to 700 nm": 30, "700 to 1350 nm": 4.6}, "mean_interband_ε2_from_800_to_2500_nm": 28}, "structure": {"cell": {"a": 3.847, "b": 6.71, "c": 9.111}, "sites": [["Ca", "2a", 0, 0, 0], ["Cu", "2d", 0.5, 0, 0.5], ["Cu", "8l", 0, 0.1814, 0.35], ["Si", "4j", 0.5, 0, 0.2493]], "relaxed_in": "r²SCAN", "starting_structure": "a calculated one from the Alexandria database"}, "ground_state": {"method": "r²SCAN", "program": "dft", "energy_above_hull_meV_per_atom": 62, "magnetic_order": "none"}, "notes_on_the_results": {"notes": ["The free electrons' plasma energy is 5.81 eV (6.1 along a, 5.9 along b and 5.4 along c). The plasmon is given for light polarised along a, where the crystal conducts best. That polarisation's ε₁ first rises through zero at 2.60 eV, but with an ε₂ of 5.3 that is too damped to count as a plasmon. The lowest zero that is sharp, or has little loss, is the plasmon at 15.48 eV.", "Up to 8 eV, the mean ε₂ of the transitions between bands has a local peak of 8.9 at 3.8 eV. For light polarised along a, the ε₂ of the transitions between bands is already over 1 at 0.3 eV, the lowest energy that is looked at, so no onset is given. A clear window, in which it stays under 1 just above the plasmon, is looked for only where the plasmon lies under 5 eV.", "At 633 nm, by axis, ε is −8.6 + 6.3i along a, −13 + 8.7i along b and −9.6 + 20i along c. Depending on the polarisation, it reflects 70% along a, 75% along b and 64% along c, a contrast of 11 points.", "Between 0.5 and 5 eV, a small sphere of it in water absorbs with its most prominent peak at 2.52 eV, where its cross-section for each volume is 41 μm² per μm³ and ε is −3.2 + 4.8i for the polarisation that absorbs most. By 5 eV that cross-section has risen further, to 71. The sphere's plasmon needs ε₁ near −3.5 and a small ε₂.", "From 3.70 eV to 4.60 eV, ε₁ is negative for one polarisation and positive for another, and that is the widest of several such stretches. But to count as hyperbolic it has to be larger in size than ε₂ in both, and no such range is 0.05 eV wide. Within that stretch it comes nearest at 4.24 eV, where ε is 0.68 + 9.5i along a, −2.0 + 8.1i along b and 1.6 + 7.7i along c."]}, "run_times": {"this_property": ["r²SCAN single point with independent-particle optics (8 atoms, 540 k-points, 270-point k-mesh for the optics, 101 bands, k·p interpolation between the k-points): 64 s on 4 vCPUs (AMD EPYC)."]}}